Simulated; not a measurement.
{"what": "The passage of one Ga atom through monolayer 1H-TaS₂ with O in place of one S of the upper face.", "series": ["Metals through monolayer 1H-TaS₂ with O in place of one S of the upper face (the metal changes)", "Ga through openings in monolayer 1H-TaS₂ (the opening changes)", "Ga through sheets with O in place of one chalcogen of the upper face (the sheet changes)"], "method": "Plane-wave PAW DFT in our DFT code, with a smooth cutoff about 540 eV, Gaussian smearing of 0.1 eV, a dipole correction and a search for lower electronic states at each minimum and top. Structures, and every value that names no other method, are from rev-vdW-DF2 on a shifted 2×2 k-mesh, at its own lattice constant. The values of r²SCAN+rVV10, RPBE are single points at those structures, and not their own minima or saddles. RPBE has no dispersion. In our tests r²SCAN+rVV10 made cells of this sheet magnetic with no guest, which is probably false and makes that method's values noisy. Each value under energies includes the change that rev-vdW-DF2 gave on a shifted 4×4 k-mesh. The periodic cell is neutral, with one guest, and the sheet free-standing, with no substrate, metal film or field. Energies are static, with no zero-point or thermal terms, and with collinear spin and no spin–orbit coupling.", "search": "The learned potential PET-MAD-S 1.6 proposed the structures: it dropped the atom on up to ten spots of each face (or of one, where they're alike) and put it at 16 random places in the sheet, all within 2.5 Å of the defect's middle, and relaxed 14 ways through, of which 3 had their minima relaxed in DFT. The minima and tops given here were then relaxed in rev-vdW-DF2, with every atom free and the cell fixed, the tops by a climbing elastic band. The atom was also dropped into the widest channel in rev-vdW-DF2 itself. The path is the lowest over all those hops, which may be joined through copies by symmetry. Hops that looked far lower than the highest weren't climbed. No path was tried on which the atom stays behind in place of one of the sheet's, so a lower route may exist.", "lab_check": "The barriers are unchecked, as we found no measured one for a metal's passage through a known opening. Against related measurements, mostly on supported sheets or bulk crystals, r²SCAN+rVV10 missed two of our marks. Taking a top under the free atom's energy plus 0.3 eV as passable, it gave 4 of 5 reported outcomes (3 of them inferred with DFT's help), but not the only one that was blocked, Au at bilayer silica. For K on graphene it gave a binding 46% (0.46 eV) stronger, and a height just over 7% lower, than those on graphite, against marks of 25% and 7%. It met our marks on 6 bond lengths in graphene's holes (1.2% off on average; 4 are EXAFS fits of N-doped carbon powders) and on adatoms' sites and magnetism (5 of 6 right, but not Co's site).", "known_errors": "The search can miss a lower path or minimum. A second one, with other random starts and twice the effort, moved 5 of 58 random cases' barriers by over 0.1 eV: one down by 0.4 eV (53%), and four up by 8 to 14%. Another learned potential led DFT to a barrier over 0.1 eV lower in 2 of 27 (by 4 to 5%), and to such a deeper minimum in 1 of 28 (by 7% of its binding). Cells about twice as large moved 10 barriers by 0.05 eV on average (1.5% of their mean, but 45% of the smallest), and their binding energies by up to 7%, though the cases that depend most on the k-mesh weren't among them. In 4 cases VASP, on the same structures, differed by up to 0.02 eV in the barrier (at most 8%) and up to 0.13 eV in the binding energy (29% of that one).", "definitions": "A minimum counts if the guest has pulled none of the sheet's atoms from its place and lies within 3.3 Å of the defect's axis, or else only where no other was found. A landing is the lowest such one that an atom dropped from that side relaxed into, which can lie within the sheet, or at which the proposed paths stopped at over 2.1 Å from the middle on that side, if the way from there has the same top. A barrier is the path's top over that landing, so it leaves out the energy to get away again afterwards. The binding energy is the free atom's and the empty sheet's, less that of the deepest minimum that counts, which needn't lie on the path. A height is over the sheet's middle plane, as that lies about the atom. The solid metal is α-Ga.", "empty_sheet": {"cell": "Ta16O1S31", "unstrained_lattice_constant_A": 3.325, "faces_are_alike": false, "widest_straight_channel_radius_to_the_nuclei_A": 1.86, "cell_moment_muB": {"rev-vdW-DF2": 0.0, "r²SCAN+rVV10": 0.16, "RPBE": 0.0}, "work_function_of_the_upper_face_eV": 6.12, "about": "This is the lowest form that was found from starts near the plain cut. One whose atoms have hopped to other sites could be lower.", "largest_move_as_the_opening_relaxed_A": 0.2}, "free_atom_moment_muB": {"rev-vdW-DF2": 1.0, "r²SCAN+rVV10": 1.0, "RPBE": 1.0}, "energies": {"barrier_from_above_eV": {"rev-vdW-DF2": 4.42, "r²SCAN+rVV10": 4.46, "RPBE": 4.28}, "barrier_from_below_eV": {"rev-vdW-DF2": 4.37, "r²SCAN+rVV10": 4.33, "RPBE": 4.33}, "binding_energy_eV": {"rev-vdW-DF2": 3.28, "r²SCAN+rVV10": 3.28, "RPBE": 2.66}, "top_over_the_free_atom_eV": {"rev-vdW-DF2": 1.14, "r²SCAN+rVV10": 1.18, "RPBE": 1.62}, "deepest_minimum_over_the_solid_metal_eV": {"rev-vdW-DF2": -0.62}, "top_over_the_solid_metal_eV": {"rev-vdW-DF2": 3.81}, "deepest_minimum_over_an_adatom_on_the_perfect_sheet_eV": {"rev-vdW-DF2": -0.04, "r²SCAN+rVV10": -0.22, "RPBE": 0.02}, "top_over_an_adatom_on_the_perfect_sheet_eV": {"rev-vdW-DF2": 4.38, "r²SCAN+rVV10": 4.24, "RPBE": 4.3}}, "agreement": {"barrier_from_above": "The 3 functionals span 0.18 eV (4% of rev-vdW-DF2's value), and agree on the sign.", "binding_energy": "The 3 functionals span 0.62 eV (19% of rev-vdW-DF2's value), and agree on the sign.", "top_over_the_free_atom": "The 3 functionals span 0.48 eV (42% of rev-vdW-DF2's value), and agree on the sign."}, "rates": {"about": "log₁₀ of the passages a second of an atom at the upper landing, by Arrhenius's law with an assumed, and not calculated, attempt frequency of 10¹³ per second. It leaves out getting away on the far side, and the atom's leaving by easier ways.", "at_100_C": {"rev-vdW-DF2": -46.7, "r²SCAN+rVV10": -47.2, "RPBE": -44.8, "spread_in_decades": 2.4}, "at_400_C": {"rev-vdW-DF2": -20.1, "r²SCAN+rVV10": -20.4, "RPBE": -19.0, "spread_in_decades": 1.3}}, "landing_from_above": {"height_A": 3.11, "nearest_neighbours_A": {"O": [2.17], "Ta": [3.31]}, "guest_hirshfeld_moment_muB": 0.0, "guest_bader_charge_e": 0.72, "largest_move_of_a_sheet_atom_A": 0.11, "cell_moment_muB": {"rev-vdW-DF2": 0.0, "r²SCAN+rVV10": 0.81, "RPBE": 0.0}, "work_function_of_the_upper_face_eV": 5.68}, "landing_from_below": {"height_A": -3.51, "nearest_neighbours_A": {"S": [2.71, 2.71, 2.74], "Ta": [3.54]}, "guest_hirshfeld_moment_muB": 0.0, "guest_bader_charge_e": 0.64, "largest_move_of_a_sheet_atom_A": 0.04, "cell_moment_muB": {"rev-vdW-DF2": 0.0, "r²SCAN+rVV10": 0.92, "RPBE": 0.0}, "work_function_of_the_upper_face_eV": 6.09}, "top_of_the_path": {"height_A": -1.21, "nearest_neighbours_A": {"S": [2.16], "Ta": [2.48, 3.03]}, "guest_hirshfeld_moment_muB": 0.0, "guest_bader_charge_e": 0.71, "sheet_bonds_opened": ["O–Ta from 2.10 to 3.91 Å", "S–Ta from 2.51 to 4.43 Å", "S–Ta from 2.49 to 4.36 Å"], "sheet_bonds_made": ["S–Ta from 4.22 to 2.42 Å"], "largest_move_of_a_sheet_atom_A": 1.85, "cell_moment_muB": {"rev-vdW-DF2": 0.0, "r²SCAN+rVV10": 0.29, "RPBE": 0.0}, "work_function_of_the_upper_face_eV": 5.82, "energy_of_bending_the_sheet_alone_eV": 4.85}, "path": {"about": "From above to below, in rev-vdW-DF2, without the finer mesh. Energies count from the landing from above, and the images' include the smearing's entropy.", "steps": [{"minimum_eV": 0.0, "height_A": 3.11, "nearest_neighbours_A": {"O": [2.17], "Ta": [3.31]}}, {"hop": "climbed", "top_eV": 4.43, "images_height_A": [3.11, 3.09, 2.5, 1.38, 0.7, 0.04, -1.21, -2.05, -2.13], "images_eV": [0.0, 0.02, 1.91, 3.15, 3.93, 4.15, 4.45, 4.1, 3.77], "images_cell_moment_muB": [0, 0, 0, 0, 0, 0, 0, 0, 0]}, {"minimum_eV": 3.75, "height_A": -2.13, "nearest_neighbours_A": {"S": [2.18, 2.25, 2.29], "Ta": [2.97]}}, {"hop": "climbed", "top_eV": 3.93, "images_height_A": [-2.13, -2.28, -2.93, -3.45, -3.39, -3.31, -3.39, -3.51], "images_eV": [3.77, 3.94, 2.52, 0.37, 1.86, 3.74, 1.81, 0.05], "images_cell_moment_muB": [0, 0, 0, 0, 0, 0, 0, 0], "its_dips_relaxed": [{"minimum_eV": 0.05, "height_A": -3.51, "nearest_neighbours_A": {"S": [2.71, 2.71, 2.74], "Ta": [3.55]}}]}, {"minimum_eV": 0.05, "height_A": -3.51, "nearest_neighbours_A": {"S": [2.71, 2.71, 2.74], "Ta": [3.54]}}], "crosses_this_far_from_the_axis_A": 1.4, "higher_paths_tops_eV": [4.45, 4.51]}, "structures": {"about": "Cartesian positions in Å, from rev-vdW-DF2, of the guest and of 24 of the sheet's atoms about its way.", "cell": [[13.302, 0.0, 0.0], [-6.651, 11.52, 0.0], [0.0, 0.0, 17.0]], "empty": ["Ta -1.56 0.92 -0.04", "O 0.02 -0.03 0.97", "S 0.00 0.00 -1.77", "Ta -3.33 3.86 0.03", "S -1.64 2.83 1.54", "S -1.69 2.88 -1.56", "Ta -0.03 -1.82 -0.04", "S 1.62 -2.82 1.55", "S 1.64 -2.88 -1.55", "Ta 1.55 0.95 -0.03", "S 3.25 0.01 1.54", "S 3.32 0.02 -1.54", "Ta 0.03 3.80 -0.02", "S 1.65 2.83 1.56", "S 1.69 2.87 -1.58", "Ta 3.33 -1.94 -0.01", "Ta 3.31 3.86 0.02", "Ta -5.01 0.96 0.03", "S -3.26 0.00 1.53", "S -3.33 0.02 -1.54", "S -4.97 2.87 1.60", "Ta -3.29 -1.94 -0.02", "S -1.62 -2.84 1.56", "S -1.64 -2.90 -1.58"], "landing_from_above": ["Ga 0.77 0.42 3.03", "Ta -1.57 0.90 -0.06", "O 0.05 0.02 1.02", "S 0.00 0.00 -1.76", "Ta -3.33 3.86 0.04", "S -1.63 2.82 1.53", "S -1.69 2.88 -1.55", "Ta -0.02 -1.82 -0.06", "S 1.62 -2.81 1.53", "S 1.64 -2.89 -1.55", "Ta 1.61 0.94 -0.13", "S 3.22 0.00 1.55", "S 3.34 0.01 -1.60", "Ta 0.04 3.83 -0.03", "S 1.61 2.79 1.56", "S 1.68 2.89 -1.61", "Ta 3.34 -1.91 -0.02", "Ta 3.28 3.83 0.03", "Ta -4.99 0.95 0.04", "S -3.25 0.01 1.55", "S -3.34 0.03 -1.56", "S -4.97 2.87 1.61", "Ta -3.28 -1.91 -0.02", "S -1.61 -2.82 1.56", "S -1.64 -2.90 -1.58"], "landing_from_below": ["Ga -1.81 1.06 -3.54", "Ta -1.55 0.89 -0.01", "O 0.03 -0.01 0.95", "S 0.01 0.00 -1.78", "Ta -3.35 3.87 0.04", "S -1.65 2.83 1.53", "S -1.68 2.87 -1.54", "Ta -0.03 -1.84 -0.04", "S 1.62 -2.82 1.53", "S 1.65 -2.89 -1.55", "Ta 1.58 0.94 -0.05", "S 3.25 0.01 1.54", "S 3.32 0.02 -1.56", "Ta 0.04 3.83 -0.01", "S 1.64 2.81 1.56", "S 1.69 2.87 -1.58", "Ta 3.34 -1.92 -0.01", "Ta 3.29 3.86 0.02", "Ta -5.02 0.97 0.04", "S -3.28 0.01 1.53", "S -3.33 0.02 -1.54", "S -4.97 2.87 1.61", "Ta -3.29 -1.94 -0.01", "S -1.62 -2.84 1.56", "S -1.65 -2.90 -1.58"], "top_of_the_path": ["Ga -0.82 1.00 -1.60", "Ta -3.18 1.19 -0.88", "O 0.21 -0.06 0.60", "S 0.75 -0.35 -2.23", "Ta -3.28 4.03 0.13", "S -1.68 2.49 1.11", "S -1.88 3.22 -1.91", "Ta 0.18 -1.85 -0.16", "S 1.64 -2.80 1.56", "S 1.84 -3.00 -1.55", "Ta 1.80 0.83 -0.09", "S 3.26 0.00 1.66", "S 3.64 0.01 -1.49", "Ta -0.05 3.89 -0.10", "S 1.56 2.78 1.45", "S 1.66 2.85 -1.59", "Ta 3.40 -1.92 0.05", "Ta 3.32 3.91 0.08", "Ta -5.41 1.23 0.93", "S -3.40 -0.05 1.15", "S -3.20 -0.47 -2.43", "S -4.98 3.22 2.04", "Ta -3.29 -2.00 -0.30", "S -1.60 -2.71 1.37", "S -1.50 -2.96 -1.68"]}, "run_times": ["relaxation with rev-vdW-DF2 in our DFT code (3 atoms): 9 s on 8 vCPUs (AMD EPYC).", "starting structures, relaxed by the learned potential PET-MAD-S 1.6 (48 atoms): 43 s on 4 vCPUs (AMD EPYC).", "rev-vdW-DF2 relaxations in our DFT code, with searches for lower electronic states, 14 runs (48 to 49 atoms): 152 to 997 s each on 16 vCPUs (AMD EPYC, AMD EPYC 9755, Intel Xeon).", "a search for resting places and paths, by the learned potential PET-MAD-S 1.6 (49 atoms): 946 s on 8 vCPUs (AMD EPYC).", "rev-vdW-DF2 climbing elastic band in our DFT code, with a search for lower electronic states at its top, 4 runs (49 atoms): 1,019 to 2,354 s each on 16 vCPUs (AMD EPYC, AMD EPYC 9755, Intel Xeon).", "single points in our DFT code, with searches for lower electronic states, by rev-vdW-DF2, r²SCAN+rVV10, RPBE, 5 runs (1 to 49 atoms): 216 to 2,904 s each on 16 vCPUs (AMD EPYC, Intel Xeon).", "single points in our DFT code, with searches for lower electronic states, by rev-vdW-DF2 (48 atoms): 648 s on 16 vCPUs (Intel Xeon).", "rev-vdW-DF2 relaxation of the solid metal in our DFT code (4 atoms): 36 s on 8 vCPUs (Intel Xeon)."]}